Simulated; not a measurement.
{"formula": "Cu2AlTeSe2", "space_group": "Cmc2_1", "property": "orbital make-up of the electronic states", "method": {"name": "r²SCAN, with Löwdin's projections of the states", "program": "our DFT code", "known_error": "In our tests on 61 crystals, our DFT code and VASP agreed within 0.05 eV on a centre and 1 point on a share nine times in ten, but another choice of orbitals often changes a share by 10 to 60% of itself, and typically moves a centre by 0.1 eV, or by 0.3 for an early metal's d and 0.7 for a metal's p."}, "notes": ["Our DFT code projects the states on free atoms' orbitals, made orthogonal by Löwdin's method, and our own script averages over energy, so counts and shares are approximate.", "A shell's centre is the mean energy of the middle 80% of its filled states, over all its element's atoms, and its marks are the means around their 10% and 90% points. Its count includes its share of the bonds, so a formally empty shell has one too.", "Energies are from the Fermi level, and states are counted down to −12 eV, or −17 for Al 3p, Te 5s, Te 5p and Se 4p. A shell may have gaps between its marks, so its centre is a mean and needn't be a level. Weight in a distant band can pull a mark far out, and the centre too.", "Densities of states are of both spins, and are converged to about 5%, except beside narrow peaks and in dips. Those at the Fermi level are averaged over about 0.1 eV, so beside a steep edge they take in its tail.", "The rest of the states lies in shells that aren't named, such as most elements' outer s, or in no orbital, as between the atoms. Most metals' empty p shells aren't projected on, so their neighbours' counts and shares take in part of that weight.", "These states are calculated without spin–orbit coupling, which would split Se 4p and Te 5p."], "structure": {"cell": {"a": 11.913, "b": 6.913, "c": 6.688}, "sites": [["Cu", "8b", 0.1773, 0.1577, 0], ["Al", "4a", 0, 0.3086, 0.4601], ["Te", "4a", 0, 0.3228, 0.8563], ["Se", "8b", 0.172, 0.1597, 0.356]], "relaxed_in": "r²SCAN", "starting_structure": "a calculated one from the Alexandria database"}, "values": {"filled_shells": {"Cu 3d": {"electrons_per_atom": 9.7, "centre_eV": -2.1, "lower_mark_eV": -3.6, "upper_mark_eV": -0.8}, "Al 3p": {"electrons_per_atom": 1.8, "centre_eV": null, "lower_mark_eV": null, "upper_mark_eV": -1.2}, "Te 5s": {"electrons_per_atom": 1.7, "centre_eV": -11.45, "lower_mark_eV": -11.7, "upper_mark_eV": -7.7}, "Te 5p": {"electrons_per_atom": 4.5, "centre_eV": -2.89, "lower_mark_eV": -5.4, "upper_mark_eV": -0.5}, "Se 4p": {"electrons_per_atom": 4.8, "centre_eV": -3.32, "lower_mark_eV": -5.3, "upper_mark_eV": -0.6}}, "states_at_the_fermi_level_per_eV_per_atom": 0.52, "mean_states_per_eV_per_atom_in_ranges_from_the_fermi_level": {"−1.5 to 0 eV": 0.96, "−0.3 to 0 eV": 0.68, "0 to 0.3 eV": 0.44, "0 to 1.5 eV": 0.11}, "shares_at_the_fermi_level_percent": {"Se 4p": 40, "Cu 3d": 38, "Te 5p": 16, "Al 3p": 2, "the rest": 4}, "states_at_the_fermi_level_per_eV_per_atom_of_its_element": {"Cu 3d": 0.59, "Al 3p": 0.06, "Te 5s": 0.009, "Te 5p": 0.52, "Se 4p": 0.63}}, "ground_state": {"method": "r²SCAN", "program": "our DFT code", "energy_above_hull_meV_per_atom": 83, "magnetic_order": "none"}, "notes_on_the_results": {"notes": ["Part of Al 3p lies far down, among the s bands, which pull its lower mark down to −13.1 eV, and can pull its centre too, which comes out at −5.58 eV, so neither is given as a value.", "Within 1.5 eV of the Fermi level the density of states, per eV and atom and averaged over about 0.1 eV, is highest (1.42) at −1.10 eV. It stays above half of that from −2.28 to −0.18 eV, which reaches beyond those 1.5 eV. Within 1.5 eV of the Fermi level it is lowest (0.000) at the upper end of that range."]}, "run_times": {"this_property": ["Our DFT code, r²SCAN single point with density of states (12 atoms, 6×6×6 k-mesh, 1,210-point k-mesh for the density of states): 75 s on 16 vCPUs (Intel Xeon)."]}}